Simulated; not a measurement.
{"formula": "La15Ge9O", "space_group": "P6_3mc", "property": "Bader charges", "method": {"name": "r²SCAN, with Bader's analysis of the density", "program": "our DFT code", "known_error": "In our tests on over 100 crystals, our DFT code's and VASP's mean charges of an element differed by 0.01 e in the median, and by about 0.3 e at most, in perchlorates, where our DFT code's match a calculation with all the electrons."}, "notes": ["Sites are numbered by element in the order of the structure's list, and are given only where an element's atoms differ by 0.05 e or more.", "A Bader charge is not an oxidation state: in a salt it's usually smaller, and in an alloy it also counts how the atoms share the space.", "Our own script averages the atoms' charges, and gives any maximum of the density on a bond between two like atoms of a non-metal or metalloid to those atoms.", "Electrons between the atoms, as in an electride, count as an atom's unless the density has a maximum there."], "caution": "The crystal's structure or ground state is in some doubt; see the notes after the results.", "values": {"mean_charges_e": {"La": 1.25, "Ge": -1.89, "O": -1.44}, "charges_of_unlike_sites_e": {"La1": 1.13, "La2": 1.31, "La3": 1.22, "La4": 1.29}, "mean_basin_volumes_Å3": {"La": 26.5, "Ge": 35.0, "O": 13.9}, "electrons_outside_the_atoms_per_formula_unit": 0.24}, "structure": {"cell": {"a": 15.453, "c": 7.052}, "sites": [["La", "6c", 0.0818, 0.9182, 0], ["La", "6c", 0.2542, 0.7458, 0.4214], ["La", "6c", 0.4123, 0.5877, 0.9721], ["La", "12d", 0.0195, 0.3445, 0.7128], ["Ge", "6c", 0.1327, 0.8673, 0.4392], ["Ge", "6c", 0.2, 0.8, 0.0002], ["Ge", "6c", 0.467, 0.533, 0.4443], ["O", "2b", "1/3", "2/3", 0.204]], "relaxed_in": "r²SCAN", "starting_structure": "a calculated one from the Materials Project"}, "ground_state": {"method": "r²SCAN", "program": "our DFT code", "energy_above_hull_meV_per_atom": 33, "magnetic_order": "ferromagnetic", "kind_of_order_is_decided_in_this_method": false}, "notes_on_the_results": {"notes": ["The density has maxima away from the nuclei, whose 0.24 electrons per formula unit belong to no atom.", "The remaining notes are on the crystal's structure and ground state.", "The magnetic order is undecided, since a rougher run with opposed spins, which are slight within the atomic spheres, ended near or below parallel spins and wasn't followed up. DFT often gives a metal weak moments that the real one lacks, so this one's may not be real."]}, "run_times": {"this_property": ["Our DFT code, r²SCAN single point with Bader charges (50 atoms, 112 k-points, spin-polarised): 18 min on 16 vCPUs (AMD EPYC)."]}}